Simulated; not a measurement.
{"formula": "YCuS2", "space_group": "Pnma", "property": "point defect", "of": {"defect": "interstitial H"}, "method": {"name": "r²SCAN supercell at one k-point, searched from several starting structures in PBEsol, corrected for its size, and set against HSE06's band edges", "program": "VASP 6.6.1, with our DFT code for the band edges and the permittivity, and pydefect 0.10.1 for the correction", "known_error": "Hydrogen's levels were 0.07 eV from measured ones on average in eight semiconductors; formation energies were 0.5 eV off for Schottky and Frenkel pairs, nearly all in halides, and a like calculation of neutral oxygen vacancies was 0.8 eV off."}, "notes": ["Charges from +1 to −3 were calculated, in a supercell of 64 atoms whose images lie 10.1 Å apart. There, at one mean-value k-point, away from Γ, VASP relaxed 19 defect structures with PBEsol, and then, with r²SCAN, the best at each charge that the defect held. A relaxation stops, often at its first step in the second functional, once it is predicted to gain under 4 meV more in the first or 8 meV in the second, and that gain is counted. One that runs out of steps may have up to 50 meV left. The size correction (after Kumagai and Oba) uses a static permittivity of 13.3 to 16.0 by axis.", "H₂ is taken as no richer than at 1000 K and 1 bar, and all else is at 0 K. Steam and hydrogen's other gaseous compounds are counted only as solids at 0 K, so in a crystal that hydrogen reduces easily the true formation energy is higher.", "The remaining notes are on the crystal's structure and ground state.", "r²SCAN puts Cu's and Ag's filled d levels too high, so such a compound's gap is typically 0.6 to 1.1 eV too narrow, and can close."], "caution": "Some of these results are doubtful; see the notes after them.", "values": {"host_band_gap_eV": 2.67, "stable_charges": [1, -1], "transition_levels": [{"charges": "+1/-1", "above_valence_band_eV": 1.64, "below_conduction_band_eV": 1.03}], "formation_energy_with_fermi_level_at_valence_band_top_eV": {"+1": 0.31, "0": 2.38, "-1": 3.59, "-2": 6.68, "-3": 9.84}, "formation_energy_with_fermi_level_in_mid_gap_eV": 1.64, "growth_for_these_energies": {"favours_the_defect": "most", "chemical_potentials_from_elements_at_0_K_eV": {"H": -0.71}, "in_equilibrium_with": ["H₂ gas at 1000 K and 1 bar"]}, "capture_of_a_carrier": {"charge_before": 0, "captures": "electron", "zero_phonon_line_eV": 1.46, "relaxation_energy_eV": 0.44, "mean_phonon_energy_meV": 68, "huang_rhys_factor": null, "classical_barrier_to_nonradiative_capture_eV": 0.59, "emission_peak_if_radiative_eV": 1.02, "emission_width_at_300_K_eV": 0.44}}, "structure": {"cell": {"a": 13.454, "b": 3.946, "c": 6.245}, "sites": [["Y", "4c", 0.1345, 0.25, 0.0023], ["Cu", "4c", 0.4565, 0.25, 0.1218], ["S", "4c", 0.2979, 0.25, 0.2562], ["S", "4c", 0.4612, 0.25, 0.7461]], "relaxed_in": "r²SCAN", "starting_structure": "a measured one from the Crystallography Open Database"}, "ground_state": {"method": "r²SCAN", "program": "our DFT code", "energy_above_hull_meV_per_atom": 0, "magnetic_order": "none"}, "notes_on_the_results": {"notes": ["Aligned by the mean electrostatic potential, HSE06's valence-band top lies 0.65 eV below r²SCAN's, and its conduction-band bottom 0.10 eV above r²SCAN's, whose gap is 1.92 eV with the supercell's settings. Unless it is said below, a deep level stays put while those edges move, so its depth changes by that edge's shift.", "The level (+1/−1) takes more than one electron at once (negative U), and there the charge 0 lies 0.44 eV higher.", "At a charge of +1, it has 1 S at 1.37 Å, and one Cu atom has moved 0.8 Å away from it. At a charge of −1, it has 1 Cu at 1.85 Å and 3 Y at 2.17 to 2.25 Å.", "At a charge of 0 the defect can capture an electron from the conduction-band bottom, which frees 1.46 eV. The atoms then move, by 3.1 amu^½ Å in mass-weighted distance, and give 0.44 eV to phonons, so the emission peaks at 1.02 eV. Of that relaxation, 0.12 eV is the correction for the cell's size, mostly for the ions' polarisation beyond it. The motion and its forces are only those within the cell. By the forces that set off that motion, the phonons' mean energy is 68 meV, and so the Huang–Rhys factor is 6.5. That makes the band 0.41 eV wide at half its height in the cold, and 0.44 eV at 300 K. The two states' parabolas cross 0.59 eV up, which is the classical barrier to capture without light. Any error in HSE06's gap passes into these energies. This capture is at the level (0/−1), 1.20 eV above the valence-band top and 1.46 eV below the conduction-band bottom. That isn't among the levels above, since the state at a charge of 0 misses being stable by 0.44 eV where it comes nearest. In that state, with one unpaired electron, it has 1 Cu at 1.60 Å and 3 Y at 2.27 to 2.38 Å. Stiff modes rule the phonons' mean energy, and far softer ones the atoms' motion, so that Huang–Rhys factor can't be trusted. In our tests in GaN, this method's emission peaks were 0.15 to 0.9 eV too low.", "At a charge of −3, where it isn't stable, the last carriers may be the band's own, which only so small a cell holds near the defect. Only its likeliest places were calculated, so a lower one may have been missed. Only the nearest neighbours are listed, so longer bonds may be left out. HSE06 often makes so wide a gap too narrow, by a few tenths of an eV or, in the widest, by over 2 eV, so levels may lie further from one edge or both than is given, and one just inside the true gap may be missed. The edges' error also passes into the formation energies of charged states, and of those with a shallow or localised carrier.", "Another form of this crystal is 1 meV per atom lower, so this one may be unstable to a distortion that this supercell can't hold."]}, "run_times": {"this_property": ["Our DFT code, r²SCAN single point (16 atoms, 30 k-points): 10 s on 4 vCPUs (AMD EPYC).", "Our DFT code, HSE06 single point with band energies (16 atoms, 30 k-points, bands at 4 k-points): 1.8 min on 16 vCPUs (AMD EPYC).", "Our DFT code, r²SCAN single point with band energies (16 atoms, 64 k-points, bands at 4 k-points): 16 s on 4 vCPUs (AMD EPYC).", "Our DFT code, r²SCAN DFPT Γ-point phonons, permittivity and Born charges with their ground state (16 atoms, 48 k-points, further k-points of its own for the field's response): 88 s on 16 vCPUs (AMD EPYC).", "pydefect, finite-size charge corrections, 26 runs: 2 to 4 s each on 4 vCPUs (AMD EPYC), summing to 69 s.", "Its runs, timed or not, include those on the perfect crystal, and any on an element, but not those behind its hull of competing phases."]}}